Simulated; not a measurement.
{"material": "amorphous SiO₂/largely crystalline HfO₂ with an oxide layer of Cs, at 3.6×10¹⁴ cations/cm²", "family": "thinner and thicker dipole layers between amorphous silica and largely crystalline hafnia", "design": {"dopant": "Cs", "codopant": null, "share": 50, "cations": 4}, "added_cations_1e14_per_cm2": {"Cs": 3.63}, "method": "Learned potentials made this structure. NEP89 quenched the two films, and PET-MAD relaxed them, and then, with every mass set to 25 u, melted the middle of the stack at 5000 K, held it at 3200 K for 4.5 ps, cooled it to 1400 K in 9 ps and then to 100 K, and relaxed it. r²SCAN at 500 eV (PAW, Γ point, dipole correction) then relaxed it for up to 12 steps, towards 0.12 eV/Å. Atoms tagged 0 stayed where the potentials put them, and those tagged 2 moved as one body. The undoped stacks' and crystalline oxides' values were calculated beforehand in the DFT code, with the same PAW files. A threshold shift is the vacuum step of a blank, which is the same stack with a layer of HfO₂, less this stack's. The blank's layer has as many cations as this one. What HSE06 adds to the blank is taken from a blank with eight. No cell was tested for whether bonds still join the silica to the hafnia.", "check_against_measurements": "At this dose the method failed its check. With La, Al and Y, mean shifts from the blank were 0.165 V off, where predicting no shift gives 0.166, though the three came out in the measured order. From the stack with no layer, which wasn't the check's zero, they were 0.05 V off. The measured values were interpolated or scaled from other doses, and the other elements and quantities are unchecked at this one. No measured shift was compared for Cs.", "limits": "There is no silicon channel, gate metal or fixed charge, and the layer was put at the interface by hand. The potentials have no explicit long-range electrostatics. PET-MAD's energies favour large dipoles more than r²SCAN's do, so it probably exaggerates differences between layers. The slab's free faces can set its gap. The melt's height is fixed by an assumed volume for each oxide, which the added thickness mostly repeats.", "note": "This is one small glass. Its step scatters from glass to glass by 0.6 to 1.2 V, depending on the layer, so only the mean of many is a prediction. A state's shares are as the DFT code divides it among the atoms, and another division would give other shares.", "zero_of_the_shifts": "The blank only adds HfO₂ to HfO₂, which should shift nothing, yet its vacuum step lies 0.21 ± 0.05 V from that of the stack with no layer, for an unknown cause. So the zero of these shifts is unsure by about that much, and those from the blank were mostly more negative than the measured ones.", "threshold_shift_of_all_cells_V": {"mean": -1.535, "standard_error": 0.116, "cells": 126, "mean_from_the_stack_with_no_layer": -1.317}, "r2SCAN": {"vacuum_step_hafnia_less_silica_eV": 0.921, "slab_gap_eV": 2.993, "highest_filled_state_shares": {"O": 0.96, "Si": 0.0, "Hf": 0.04, "Cs": 0.0}, "lowest_empty_state_shares": {"O": 0.66, "Si": 0.28, "Hf": 0.01, "Cs": 0.05}, "threshold_shift_V": -2.8, "largest_force_left_eV_per_angstrom": 0.312, "dopants": {"Cs": {"effective_coordination_number": 4.63, "oxygen_bond_angstrom": 2.984, "share_of_its_oxygens_on_Si": 0.44, "share_of_its_oxygens_on_Hf": 0.72}}, "Si_O_Si_bridges": 46, "oxygens_on_one_Si": 4, "O_O_bonds": 0}, "structure_from_the_learned_potentials": {"cell_angstrom": [10.5, 10.5, 29.0], "elements": "O Si Si O O Si Si O O Si O O O O O O Si Si O O O O O Si O O O O O Si O O Si Si Si O O O O O Si O Si O O Si O Si O O O O O O Si Si Si O Si O Si O O O O O Si Si Si O O O O O Hf O O O O O Hf O Hf O Hf O O O O Hf O O O O O Hf O Hf Hf O Hf O O Hf Hf O O O O Hf O O Hf O O Hf Hf O Hf Hf O Hf Hf O O O Hf O O O O Hf O Hf O O Hf Hf O O O O O O Cs Cs Cs O O Cs", "tags": "100010010110110111110011000011111010011100101100100110011100101100100111222212212121221211222221122221211212112212211212111111212112211222111111111111", "positions_angstrom": [[2.597, 1.042, 10.323], [0.858, 0.258, 6.79], [0.683, 7.931, 6.442], [0.767, 7.976, 8.072], [5.7, 3.451, 14.574], [5.648, 7.048, 6.697], [1.409, 3.101, 6.855], [1.512, 5.444, 10.473], [6.904, 7.275, 5.644], [2.114, 10.304, 11.311], [0.556, 10.125, 12.016], [8.52, 2.298, 8.318], [5.328, 3.805, 11.86], [5.443, 1.391, 12.833], [2.857, 6.079, 8.162], [4.838, 5.81, 13.429], [1.338, 4.394, 11.738], [6.342, 2.574, 12.201], [8.276, 9.827, 11.766], [2.02, 8.988, 10.325], [10.346, 3.455, 6.597], [1.143, 9.414, 5.908], [4.614, 10.055, 14.636], [9.762, 9.312, 11.327], [4.306, 6.373, 6.041], [8.108, 4.556, 7.096], [7.948, 8.412, 7.729], [8.141, 2.042, 5.844], [7.81, 3.123, 12.903], [7.859, 2.764, 9.737], [9.679, 7.657, 11.388], [1.296, 2.918, 11.104], [4.283, 5.021, 12.115], [8.178, 8.204, 6.108], [6.853, 9.162, 11.208], [1.36, 10.481, 8.313], [1.685, 6.778, 5.914], [3.209, 10.289, 12.473], [6.424, 9.6, 9.721], [5.684, 9.399, 12.258], [8.206, 0.493, 6.398], [6.148, 6.028, 7.845], [5.393, 5.042, 14.802], [6.993, 0.261, 7.493], [10.463, 4.367, 12.638], [4.751, 10.424, 13.131], [1.627, 2.932, 8.442], [8.802, 3.104, 6.921], [9.95, 9.583, 9.751], [5.395, 8.51, 7.426], [6.852, 3.969, 9.347], [9.101, 3.333, 10.636], [4.064, 5.952, 10.769], [9.749, 0.4, 6.912], [2.838, 5.842, 6.568], [2.274, 2.569, 9.865], [8.415, 6.692, 10.893], [2.736, 4.55, 12.598], [6.639, 9.308, 8.161], [1.596, 1.596, 6.222], [8.932, 4.035, 12.088], [2.412, 4.269, 6.282], [7.083, 7.569, 11.134], [6.938, 1.913, 10.781], [9.667, 7.594, 5.919], [8.064, 9.692, 5.403], [2.973, 5.369, 9.665], [0.899, 9.18, 9.163], [7.376, 5.182, 8.413], [8.387, 6.087, 9.376], [8.28, 5.498, 11.964], [3.418, 3.759, 9.782], [4.554, 6.625, 21.785], [4.224, 8.374, 23.596], [3.076, 10.125, 23.17], [7.033, 4.875, 23.55], [6.312, 3.551, 17.612], [9.478, 8.378, 23.594], [7.076, 10.128, 21.591], [0.956, 3.296, 17.8], [0.412, 1.375, 22.064], [0.513, 6.569, 17.756], [5.669, 4.874, 22.072], [8.919, 9.477, 16.84], [3.079, 3.124, 23.168], [1.781, 4.88, 23.546], [4.261, 5.178, 15.951], [7.082, 6.619, 21.589], [5.953, 10.154, 17.822], [7.242, 3.212, 19.492], [4.552, 3.125, 21.777], [4.55, 10.128, 21.786], [9.803, 6.628, 21.781], [1.78, 1.375, 23.536], [9.477, 4.88, 23.597], [1.944, 10.177, 19.472], [3.135, 8.385, 19.828], [8.332, 6.625, 23.174], [5.667, 1.377, 22.075], [9.475, 1.371, 23.592], [8.33, 3.126, 23.179], [3.487, 10.113, 17.983], [1.826, 3.129, 21.584], [2.048, 3.051, 19.456], [4.573, 5.014, 18.01], [7.082, 3.126, 21.592], [0.878, 9.869, 17.812], [9.802, 3.129, 21.788], [0.768, 1.387, 19.945], [7.746, 0.392, 17.512], [9.796, 10.125, 21.776], [7.036, 8.375, 23.542], [10.13, 4.719, 18.016], [1.826, 10.122, 21.583], [1.831, 6.625, 21.584], [7.35, 3.506, 15.905], [7.133, 6.629, 19.496], [4.221, 1.38, 23.596], [4.627, 8.416, 18.466], [3.079, 6.624, 23.172], [0.655, 4.884, 19.901], [4.598, 1.273, 18.417], [2.025, 6.63, 19.469], [5.864, 4.852, 19.863], [8.439, 1.877, 18.63], [3.383, 6.831, 17.893], [0.417, 4.879, 22.069], [3.727, 2.997, 17.882], [1.783, 8.377, 23.541], [5.906, 1.677, 19.838], [0.619, 8.334, 19.895], [8.33, 10.124, 23.172], [7.033, 1.379, 23.551], [10.11, 8.382, 18.089], [5.896, 6.717, 17.897], [4.223, 4.871, 23.591], [0.416, 8.379, 22.066], [5.665, 8.376, 22.072], [6.858, 5.489, 15.299], [5.836, 8.199, 19.99], [8.423, 4.909, 19.128], [7.57, 1.491, 15.913], [8.488, 7.925, 19.052], [3.227, 1.338, 19.812], [7.054, 8.293, 14.884], [0.035, 1.323, 15.831], [2.699, 7.822, 15.143], [3.149, 4.898, 19.488], [9.165, 4.136, 16.36], [3.205, 2.41, 14.96]]}, "structure_after_r2SCAN": {"cell_angstrom": [10.5, 10.5, 29.0], "elements": "O Si Si O O Si Si O O Si O O O O O O Si Si O O O O O Si O O O O O Si O O Si Si Si O O O O O Si O Si O O Si O Si O O O O O O Si Si Si O Si O Si O O O O O Si Si Si O O O O O Hf O O O O O Hf O Hf O Hf O O O O Hf O O O O O Hf O Hf Hf O Hf O O Hf Hf O O O O Hf O O Hf O O Hf Hf O Hf Hf O Hf Hf O O O Hf O O O O Hf O Hf O O Hf Hf O O O O O O Cs Cs Cs O O Cs", "tags": "100010010110110111110011000011111010011100101100100110011100101100100111222212212121221211222221122221211212112212211212111111212112211222111111111111", "positions_angstrom": [[2.622, 1.044, 10.307], [0.858, 0.258, 6.79], [0.683, 7.931, 6.442], [0.767, 7.976, 8.072], [5.628, 4.43, 15.156], [5.648, 7.048, 6.697], [1.409, 3.101, 6.855], [1.479, 5.408, 10.447], [6.904, 7.275, 5.644], [2.137, 10.308, 11.299], [0.584, 10.12, 11.992], [8.52, 2.298, 8.318], [5.303, 3.97, 12.009], [5.373, 1.533, 12.833], [2.857, 6.079, 8.162], [4.609, 6.186, 13.386], [1.318, 4.389, 11.744], [6.286, 2.672, 12.139], [8.303, 9.861, 11.739], [2.037, 8.994, 10.305], [10.346, 3.455, 6.597], [1.143, 9.414, 5.908], [4.65, 10.245, 14.641], [9.778, 9.322, 11.32], [4.306, 6.373, 6.041], [8.108, 4.556, 7.096], [7.948, 8.412, 7.729], [8.141, 2.042, 5.844], [7.727, 3.163, 12.836], [7.842, 2.754, 9.733], [9.686, 7.668, 11.364], [1.311, 2.911, 11.108], [4.215, 5.178, 12.194], [8.178, 8.204, 6.108], [6.875, 9.19, 11.218], [1.36, 10.481, 8.313], [1.685, 6.778, 5.914], [3.245, 10.29, 12.445], [6.442, 9.612, 9.716], [5.745, 9.52, 12.273], [8.206, 0.493, 6.398], [6.148, 6.028, 7.845], [5.286, 5.98, 14.89], [6.993, 0.261, 7.493], [10.431, 4.34, 12.63], [4.767, 10.508, 13.115], [1.627, 2.932, 8.442], [8.802, 3.104, 6.921], [9.953, 9.588, 9.739], [5.395, 8.51, 7.426], [6.852, 3.969, 9.347], [9.09, 3.29, 10.632], [4.012, 5.988, 10.763], [9.749, 0.4, 6.912], [2.838, 5.842, 6.568], [2.287, 2.571, 9.866], [8.413, 6.715, 10.879], [2.689, 4.601, 12.617], [6.639, 9.308, 8.161], [1.596, 1.596, 6.222], [8.897, 4.026, 12.07], [2.412, 4.269, 6.282], [7.089, 7.599, 11.112], [6.838, 1.948, 10.736], [9.667, 7.594, 5.919], [8.064, 9.692, 5.403], [2.957, 5.362, 9.672], [0.899, 9.18, 9.163], [7.376, 5.182, 8.413], [8.383, 6.099, 9.357], [8.289, 5.499, 11.911], [3.429, 3.758, 9.768], [4.708, 8.36, 21.96], [4.378, 10.109, 23.771], [3.23, 11.86, 23.345], [7.187, 6.61, 23.724], [6.39, 5.18, 17.849], [9.632, 10.113, 23.768], [7.23, 11.863, 21.765], [1.039, 5.096, 18.002], [0.566, 3.11, 22.238], [0.69, 8.309, 17.892], [5.823, 6.609, 22.246], [9.125, 11.142, 16.97], [3.233, 4.859, 23.342], [1.935, 6.615, 23.721], [4.38, 6.617, 16.059], [7.236, 8.354, 21.763], [6.105, 11.931, 17.824], [7.398, 4.908, 19.697], [4.706, 4.86, 21.952], [4.704, 11.862, 21.96], [9.957, 8.363, 21.955], [1.934, 3.11, 23.711], [9.631, 6.615, 23.771], [2.114, 11.923, 19.653], [3.297, 10.088, 19.938], [8.486, 8.36, 23.348], [5.821, 3.112, 22.249], [9.629, 3.106, 23.766], [8.484, 4.861, 23.353], [3.673, 11.868, 18.174], [1.98, 4.864, 21.758], [2.179, 4.774, 19.633], [4.69, 6.673, 18.168], [7.236, 4.86, 21.766], [1.051, 11.651, 17.984], [9.956, 4.864, 21.962], [0.919, 3.125, 20.098], [7.954, 2.059, 17.602], [9.95, 11.86, 21.95], [7.19, 10.11, 23.716], [10.233, 6.511, 18.249], [1.98, 11.857, 21.758], [1.985, 8.359, 21.758], [7.478, 5.043, 16.189], [7.251, 8.327, 19.664], [4.375, 3.114, 23.77], [4.76, 10.111, 18.571], [3.233, 8.359, 23.346], [0.797, 6.659, 20.082], [4.772, 3.04, 18.638], [2.194, 8.345, 19.643], [5.999, 6.554, 20.019], [8.544, 3.607, 18.702], [3.536, 8.499, 18.006], [0.571, 6.614, 22.244], [3.793, 4.696, 18.099], [1.937, 10.112, 23.715], [6.075, 3.366, 20.055], [0.776, 10.079, 20.063], [8.484, 11.859, 23.347], [7.187, 3.114, 23.726], [10.318, 10.12, 18.263], [6.06, 8.36, 18.012], [4.377, 6.606, 23.765], [0.57, 10.114, 22.24], [5.819, 10.111, 22.246], [6.804, 6.574, 14.981], [5.978, 9.918, 20.096], [8.551, 6.597, 19.378], [7.946, 3.134, 15.984], [8.667, 9.512, 19.11], [3.39, 3.069, 20.019], [7.345, 9.296, 15.429], [0.384, 3.249, 16.019], [2.409, 8.404, 15.202], [3.301, 6.626, 19.672], [9.19, 5.997, 16.589], [3.793, 2.382, 15.306]]}, "run_times": ["melt and quench of 2 cells with the learned potential PET-MAD, 64 runs (150 atoms): 2,106 to 4,467 s each on 4 vCPUs (AMD EPYC, Intel Xeon).", "r²SCAN relaxation, 127 runs (150 atoms): 109 to 1,030 s each on 16 vCPUs (AMD EPYC, Intel Xeon).", "HSE06 single point, 4 runs (150 atoms): 405 to 669 s each on 16 vCPUs (AMD EPYC, Intel Xeon)."]}